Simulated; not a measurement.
{"title": "A matched pair for the selective deposition of GeSn: SnCl₄, with no inhibitor, on bare Si and on Al₂O₃", "precursor": "SnCl₄ [tin tetrachloride]", "series": ["Selective deposition: each precursor, with no inhibitor, on two surfaces. The first is bare Si(100), with buckled dimers (p(2×2)), and the second is amorphous Al₂O₃ with 7.2 OH per nm²", "Selective deposition: SnCl₄ [tin tetrachloride], with no inhibitor, on two surfaces. The first is bare Si(100), with buckled dimers (p(2×2)), and the second is each member in turn"], "method": "Plane-wave PAW DFT, on periodic slabs. Learned potentials quenched any glass and proposed the poses and paths, and r²SCAN+rVV10 refined the lowest, so it gives the structures, bond lengths and charges. The other functionals' energies are single points on those structures, with hybrids only where the slab has a gap. A lower pose or path may exist, and only a few sorts of first reaction were searched.", "known_errors": "Such calculations failed our test of whether they predict a measured selectivity. A kinetic rule, which we fixed beforehand, turned their energies into a call of growth on one surface, on the other, or with no selectivity. It was right for 22 of 50 published cases (44%), where always saying “no selectivity” is right for 25. Of the 25 selective cases it got 6 and had 3 backwards, and it called 9 of the other 25 selective. Where all the functionals agreed it was right for 19 of 38. On 24 further cases it got 11, as does that same guess. This tests the slabs, the energies and that rule together, and says nothing of any one energy's accuracy. The simpler comparisons of rates that are given here weren't tested themselves, and neither they nor the methods' agreement should be read as a forecast of whether or where a film grows. Each surface is one small, ideal patch, which is taken to stay as it is. A rate is that of the most reactive site that was found, however scarce, so a face with few such sites can seem as reactive as one with many. Steps, grain boundaries, dirt, later reactions, the precursor's decomposition in the gas and the growth of nuclei are left out, so a ratio of first steps' rates isn't a film's selectivity. This method's transition states missed our check against measurements: r²SCAN+rVV10 put 18 of 19, mostly of small molecules on silicon and metals, lower against the gas than experiments do, and was off by 0.38 eV on average (76% of their mean size, or 3.7 decades in a rate at 250 °C), and rev-vdW-DF2 by 0.30 eV (59%). A second check judged r²SCAN+rVV10's mean errors by pass marks that we fixed beforehand. Its measurements are mostly of small molecules, and its desorptions mostly of weakly bound ones, near 200 K. The 55 free-energy barriers to desorption from metals were 22% off, mostly too high, which passes, but is no better than guessing one value for all (rev-vdW-DF2 was 30% off, mostly too low, and misses). Without Au and Ag r²SCAN+rVV10's error is 32%, which would miss. The 31 on bare oxides and graphite were 18% off, which passes (rev-vdW-DF2 was 29% off, and misses). The 20 prefactors of desorption were 1.5 decades off, mostly too high, which only just passes, but is no better than guessing one value for all. The 16 free-energy barriers to a first reaction on metals were 26% off, mostly too low, which misses (rev-vdW-DF2 was 26% off, mostly too low, and misses). The 14 free-energy barriers to a layer's decomposition on metals were 51% off, mostly too high, which misses, and is no better than guessing one value for all (rev-vdW-DF2 was 50% off, and misses). The worst was four times too high, in a perfect layer that left its fragments no free site, and 3 more layers gave no value. The 10 chances that a precursor reacts at a collision were 4.2 decades off, too high in 8, which misses, and is no better than guessing one value for all (rev-vdW-DF2 was 4.0 decades off, too high in 8, and misses). About half of those references are our estimates from the dose that saturates a face, whereas the calculation is for its best site. The 12 chances that H₂ or CH₄ reacts at a collision with a metal were 1.6 decades off, too high in 12, which passes (rev-vdW-DF2 was 1.0 decades off, too high in 10, and passes). The 43 full layers' densities were 27% off, which misses. On metals the outcome was right for 42 of 43 molecules that react on heating, and 18 of 27 that leave whole, which misses. Another 5 of its slowest cases hadn't ended. No rate was checked for a precursor of Mo, Ru or Hf, on a native oxide, or for any precursor on a layer. The Al₂O₃ slab isn't in its lowest form. The values here count from the slab as it was prepared, unless they say otherwise.", "definitions": "Energies are electronic ones, in eV, with no zero-point term. A binding energy, a top and a reaction energy count from the surface and the molecule apart, and are negative where they lie lower. A reaction's top is its highest saddle, or what stands in for one, and its products may lie higher still. Its barrier is that top above the whole molecule's bound state, as it's given. No barrier was searched between that state and the gas or a path's start, so the desorption barrier is taken as the binding's size. A reaction's values are those of the site where its path was followed, and its product may lie lower at another. A table of the fastest reaction's rates takes each method's own fastest at each temperature. A star marks what is bound to the surface, and ·H a molecule or ligand that has taken up a hydrogen.", "rates": {"about": "Rates are by transition-state theory, from each named method's energies on r²SCAN+rVV10's structures, with a value for each temperature. The spread is the range of the methods' logarithms. rev-vdW-DF2 and optB88-vdW are close kin, so their agreement shows little. Gases are ideal, with their translation, rigid rotation, symmetry number and spin. Calculated vibrations are r²SCAN+rVV10's harmonic ones, of the whole molecule and of the surface's light atoms that it engages. A small imaginary one counts as real, and any under 50 cm⁻¹ is raised to that. Estimated vibrations come from a rule of ours, which turns a gas's rigid motions into soft vibrations and is fitted to calculated ones, so their prefactors are only typical ones. On 919 calculated states, most of them outside that fit, it misses the free energy's thermal part by 12% on average (about 13-fold in a rate at 280 °C), and by far more with bulky ligands, so it's shifted to match a like calculated state where there is one. Every site is taken to cover 0.2 nm², to match the calculated one, to ignore its neighbours and to trap each molecule that strikes it while it's empty. Desorption follows from that by detailed balance. “At once” marks a constant over kT/h, about 10¹³ s⁻¹, where this theory fails and no spread is given. A reaction's rate is how fast an unreacted site is converted for good, if that were its only reaction. A product can fall back until its by-product leaves, or until a further step uses it up, which is assumed to take a second. Only the time that a site spends unreacted is counted, so a rate can exceed that step's. A reaction with no barrier, whose product lies below the bound molecule, is taken straight from the gas, with no wait as that molecule, so its rate is an upper limit. The rate includes the wait for a molecule, so it can't exceed the collisions, and methods that all reach that limit may still differ on the barrier. Tunnelling, other conformers and a weakly bound molecule's free gliding are left out, so the spread isn't the whole error. These are single steps on an ideal face, and not rates of growth.", "celsius": [250, 400, 550], "pressures_Pa": {"precursor": 10}}, "surfaces": {"bare Si": {"is": "bare Si(100), with buckled dimers (p(2×2))", "note": "The p(2×2) buckling stands in for the real face's closely related c(4×2).", "slab's_band_edges_from_the_vacuum_eV": {"r²SCAN+rVV10": {"highest_filled": -5.35, "lowest_empty": -4.9}, "HSE06-D3(BJ)": {"highest_filled": -5.51, "lowest_empty": -4.7}}}, "Al₂O₃": {"is": "amorphous Al₂O₃ with 7.2 OH per nm²", "note": "This is one patch of 1.1 nm² of one glass, whose sites differ from each other and from other patches'.", "slab's_band_edges_from_the_vacuum_eV": {"r²SCAN+rVV10": {"highest_filled": -6.72, "lowest_empty": -2.14}, "HSE06-D3(BJ)": {"highest_filled": -7.6, "lowest_empty": -1.92}}}}, "precursor_on_the_clean_surfaces": {"bare Si": {"cell": "1.18 nm², 72 atoms before the gas, 2×2 k-points and 510 eV", "doubts": ["Some of these results are doubtful; see the notes after them."], "whole_molecule": {"held_by": "1 bond between its Cl and the face's Si", "shortest_distances_Å": {"its Cl to the face's Si": 2.45}, "its_most_stretched_bond": "Sn–Cl, by 6%", "binding_energy_eV": {"r²SCAN+rVV10": -0.48, "rev-vdW-DF2": -0.58, "optB88-vdW": -0.73, "HSE06-D3(BJ)": -0.62, "spread": "0.25 eV (52%)"}, "vibrations": "calculated", "desorption": {"log10_prefactor_per_second_at_400_C": 15.3, "log10_rate_constant_per_second": {"r²SCAN+rVV10": [12.1, 12.8, "at once"], "rev-vdW-DF2": [11.0, 12.0, 12.6], "optB88-vdW": [9.6, 10.9, 11.7], "HSE06-D3(BJ)": [10.6, 11.7, 12.3], "spread": [2.5, 1.9, null]}}}, "fastest_reaction_by_r²SCAN+rVV10_at_400_C": {"equation": "SnCl₄ → SnCl₃* + Cl*", "doubts": ["Some of these results are doubtful; see the notes after them."], "sort": "scission of its Sn–Cl bond", "reaction_energy_eV": {"r²SCAN+rVV10": -3.25, "rev-vdW-DF2": -3.23, "optB88-vdW": -3.43, "HSE06-D3(BJ)": -3.45, "spread": "0.22 eV (7%)"}, "vibrations": "calculated", "notes_on_the_results": {"doubts": ["No barrier was found on the path to its product, so its rate is an upper limit."]}}, "log10_rate_of_the_fastest_reaction_per_site_per_second": {"r²SCAN+rVV10": [4.2, 4.1, 4.1], "rev-vdW-DF2": [4.2, 4.1, 4.1], "optB88-vdW": [4.2, 4.1, 4.1], "HSE06-D3(BJ)": [4.2, 4.1, 4.1], "spread": [0.0, 0.0, 0.0]}, "notes_on_the_results": {"doubts": ["The search for poses also met a reacted state (SnCl₄ → SnCl₂* + Cl* + Cl*) at about -5.5 eV in r²SCAN+rVV10, below the bound molecule and every product on the surface that is given. No path to it is given, so the molecule may be held more firmly than these values and rates suggest."]}}, "Al₂O₃": {"cell": "1.11 nm², 111 atoms before the gas, 1×1 k-points and 540 eV", "whole_molecule": {"held_by": "2 bonds between its Sn and the face's O and 1 hydrogen bond between its Cl and the face's H", "shortest_distances_Å": {"its Sn to the face's O": 2.19, "its Cl to the face's H": 2.57}, "its_most_stretched_bond": "Sn–Cl, by 4%", "bader_charge_of_the_bound_molecule_e": -0.15, "binding_energy_eV": {"r²SCAN+rVV10": -1.61, "rev-vdW-DF2": -1.24, "optB88-vdW": -1.49, "HSE06-D3(BJ)": -1.65, "ωB97M-V": -1.64, "spread": "0.41 eV (25%)"}, "vibrations": "calculated", "desorption": {"log10_prefactor_per_second_at_400_C": 17.5, "log10_rate_constant_per_second": {"r²SCAN+rVV10": [3.3, 6.5, 8.5], "rev-vdW-DF2": [6.9, 9.2, 10.7], "optB88-vdW": [4.4, 7.4, 9.2], "HSE06-D3(BJ)": [3.0, 6.2, 8.3], "ωB97M-V": [3.0, 6.3, 8.3], "spread": [3.9, 3.0, 2.4]}}}, "fastest_reaction_by_r²SCAN+rVV10_at_400_C": {"equation": "O–H* + SnCl₄ → O–SnCl₃* + HCl", "sort": "exchange of its Cl with the face's O–H", "lengths_at_its_top_Å": {"O–H, parting": 1.11, "H–Cl, forming": 1.66, "Sn–O, forming": 2.04}, "barrier_eV": {"optB88-vdW": 0.61, "HSE06-D3(BJ)": 0.59, "ωB97M-V": 0.68}, "top_eV": {"rev-vdW-DF2": -0.71, "optB88-vdW": -0.88, "HSE06-D3(BJ)": -1.06, "ωB97M-V": -0.96}, "reaction_energy_with_the_by_product_in_the_gas_eV": {"r²SCAN+rVV10": -0.41, "rev-vdW-DF2": -0.13, "optB88-vdW": -0.26, "HSE06-D3(BJ)": -0.45, "ωB97M-V": -0.44, "spread": "0.32 eV (78%)"}, "vibrations": "calculated", "log10_prefactor_per_second_at_400_C": 11.5}, "log10_rate_of_the_fastest_reaction_per_site_per_second": {"r²SCAN+rVV10": [4.1, 4.1, 3.8], "rev-vdW-DF2": [3.4, 2.7, 1.9], "optB88-vdW": [4.0, 3.6, 2.9], "HSE06-D3(BJ)": [4.1, 4.1, 3.7], "ωB97M-V": [4.1, 4.0, 3.4], "spread": [0.7, 1.4, 1.9]}, "other_reactions": [{"equation": "SnCl₄ → SnCl₃* + Cl*", "r²SCAN+rVV10": {"top_eV": -1.04, "reaction_energy_eV": -1.19}, "notes_on_the_results": {"doubts": ["At 400 °C its product mostly falls back."]}}]}}, "comparison": {"about": "These are calculated steps on ideal slabs, and no forecast of whether or where a film grows, even where the methods agree. A rule that we built on such steps called 22 of 50 published cases of selective deposition rightly (44%), where always saying “no selectivity” gets 25. What follows comes from the same states as the rates above. The precursor's uptake is how often an empty site gains it for at least a second. Where the bound molecule stays that long, every collision is assumed to count, less any that a calculated saddle before that state turns back. Otherwise it's the collisions times the chance of its likeliest reaction that leaves its central atom there. It has a range where a product can fall back or carry that atom off, or where the whole molecule, if it ignored its neighbours, would fill most sites but leaves within a second, as the further step that uses that state up takes a second or no time. Where r²SCAN+rVV10 has a by-product leave within that second, its calculated exit is the further step, and gives no range.", "log10_of_the_precursor's_uptake_on_bare Si_over_that_on_Al₂O₃": {"r²SCAN+rVV10": [0.0, 0.0, 0.3], "rev-vdW-DF2": [0.8, 1.4, 2.1], "optB88-vdW": [0.1, 0.5, 1.2], "HSE06-D3(BJ)": [0.0, 0.0, 0.3], "spread": [0.8, 1.4, 1.8]}, "at_400_C": "By r²SCAN+rVV10, on bare Si the precursor is taken up by reacting (SnCl₄ → SnCl₃* + Cl*), at about 10^4 s⁻¹. On bare Si DFT didn't search for a barrier on the way to that path's start, so the rate may be too high. On Al₂O₃ the precursor is taken up by reacting (O–H* + SnCl₄ → O–SnCl₃* + HCl), at about 10^4 s⁻¹. Its calculated uptake is within tenfold on the two by r²SCAN+rVV10, optB88-vdW and HSE06-D3(BJ), but at least tenfold faster on bare Si by rev-vdW-DF2. It's over 1 s⁻¹ on both by all 4 methods."}, "run_times": {"about": "Measured hours of all the calculations that this pair draws on, most of which other records share. A card is a GPU.", "programs": ["dft", "dft", "PET-MAD-S 1.6.0", "simple-dftd3 1.7"], "r²SCAN+rVV10": {"core_hours": 124.49}, "rev-vdW-DF2": {"core_hours": 6.3}, "optB88-vdW": {"core_hours": 5.97}, "HSE06-D3(BJ)": {"core_hours": 15.76}, "ωB97M-V": {"core_hours": 37.27, "card_hours": 0.01}, "searches, and other runs": {"core_hours": 91.41, "card_hours": 0.09}}}